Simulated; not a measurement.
{"formula": "SnSe2", "space_group": "P-3m1", "property": "point defect", "of": {"defect": "Br on Se's site"}, "method": {"name": "HSE06 supercell at one k-point, with the atoms held where r²SCAN+rVV10 left them after a search in PBEsol, and corrected for its size", "program": "VASP 6.6.1, with our DFT code for the band gap and the permittivities, and pydefect 0.10.1 for the correction", "known_error": "Twenty donors' levels were 0.13 eV from measured ones on average, but the eight deeper than 0.1 eV were 0.3 off and the worst 1.2."}, "notes": ["Charges from +1 to −1 were calculated, in a supercell of 54 atoms whose images lie 11.5 Å apart. There, at one mean-value k-point, away from Γ, VASP relaxed eight defect structures with PBEsol, and then, with r²SCAN+rVV10, the best at each charge that the defect held. A relaxation stops, often at its first step in the second functional, once it is predicted to gain under 4 meV more in the first or 8 meV in the second, and that gain is counted. One that runs out of steps may have up to 50 meV left. The size correction (after Kumagai and Oba) uses a static permittivity of 8 to 21 by axis.", "A DX centre isn't ruled out, since the search has missed that deep state of charge −1 in other such donors. Only the nearest neighbours are listed, so longer bonds may be left out.", "A shallow level's depth isn't the hybrid's own, since the model takes its mass and permittivity from the study in r²SCAN."], "caution": "The crystal's structure or ground state is in some doubt; see the notes after the results.", "values": {"host_band_gap_eV": 1.3, "stable_charges": [1, 0], "transition_levels": [{"charges": "+1/0", "above_valence_band_eV": 1.28, "below_conduction_band_eV": 0.02, "kind": "shallow donor"}]}, "structure": {"cell": {"a": 3.825, "c": 6.232}, "sites": [["Sn", "1a", 0, 0, 0], ["Se", "2d", "1/3", "2/3", 0.2529]], "relaxed_in": "r²SCAN+rVV10", "starting_structure": "a measured one from the Crystallography Open Database"}, "ground_state": {"method": "r²SCAN+rVV10", "program": "our DFT code", "energy_above_hull_meV_per_atom": 0, "magnetic_order": "none"}, "notes_on_the_results": {"notes": ["VASP then ran HSE06 on two of the defect's structures and on the perfect cell, with the atoms held. Those are the states that were stable in r²SCAN or might become so, and the hybrid hasn't tested any other charge. The valence-band top is the perfect cell's highest level, moved by r²SCAN's step from its k-point to the true top, and the gap of 1.3 eV is HSE06's by our DFT code. These values leave out spin–orbit coupling, which narrows the ground state's gap by 0.03 eV.", "As the Fermi level rises through the gap, the defect's charge goes from +1 to 0. (+1/0) is shallow: no deeper state of its electron was found, and a hydrogen-like model with a calculated band mass of 0.34 free-electron masses binds it by roughly 0.02 eV. No negative state was found to be stable in the gap.", "Counting from the valence-band top, the study from r²SCAN+rVV10's energies, in the same gap, has (+1/0) shallow, about 0.02 eV from the conduction-band bottom by a hydrogen-like model.", "At a charge of +1, it has 3 Sn at 2.89 to 2.95 Å, where Se had 3 Sn at 2.71 Å.", "The remaining notes are on the crystal's structure and ground state.", "At its size, the gap in r²SCAN+rVV10 is typically 20 to 40% too narrow, by our tests, and can be under half the real one."]}, "run_times": {"this_property": ["Our DFT code, r²SCAN single point, 2 runs (3 atoms): 4 s (144 k-points) and 5 s (576 k-points) on 4 vCPUs (AMD EPYC).", "Our DFT code, r²SCAN single point with band energies, 4 runs (3 atoms): from 4 s (320 k-points, bands at 36 k-points) to 6 s (320 k-points, bands at 192 k-points) on 4 vCPUs (AMD EPYC), summing to 19 s.", "Our DFT code, HSE06 single point with band energies (3 atoms, 240 k-points, bands at 5 k-points): 42 s on 16 vCPUs (AMD EPYC).", "Our DFT code, r²SCAN DFPT Γ-point phonons, permittivity and Born charges with their ground state (3 atoms, 320 k-points, 320-point k-mesh for the density and further k-points of its own for the field's response): 48 s on 4 vCPUs (AMD EPYC).", "pydefect, finite-size charge corrections, 8 runs: 2 to 3 s each on 4 vCPUs (AMD EPYC), summing to 18 s.", "Its runs, timed or not, include those on the perfect crystal, and the semilocal search for the defect's structures."]}}